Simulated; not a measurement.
{"formula": "Y6CS5", "space_group": "C2/m", "property": "plasma frequency and Fermi velocity", "method": {"name": "r²SCAN", "program": "The DFT code and BoltzTraP2 26.3.1", "known_error": "In our tests on 28 metals, its plasma frequencies missed the measured ones by 13% in the median and were mostly too high, most of all in the magnets Fe and FeSn, at 1.7 and 2.6 times the measured."}, "notes": ["BoltzTraP2 interpolated the bands from 1828 irreducible k-points. The sums over the Fermi surface are at 300 K, without spin–orbit coupling. The plasma frequency is Drude's, unscreened. All electrons are taken to have one mean free path λ, which isn't calculated. Correlations that make electrons heavier are left out."], "structure": {"cell": {"a": 6.702, "b": 11.601, "c": 6.713, "beta": 109.45}, "sites": [["Y", "4i", 0.2293, 0, 0.7688], ["Y", "8j", 0.23, 0.1536, 0.2297], ["C", "2a", 0, 0, 0], ["S", "2d", 0, 0.5, 0.5], ["S", "4g", 0, 0.3337, 0], ["S", "4h", 0, 0.1718, 0.5]], "relaxed_in": "r²SCAN", "starting_structure": "a calculated one from the Alexandria database"}, "values": {"plasma_frequency_eV": 4.38, "rms_fermi_velocity_1e5_m_per_s": 6.63, "resistivity_times_mean_free_path_1e-16_ohm_m2": 17.7, "lowest_plasma_frequency_eV": 4.08, "highest_plasma_frequency_eV": 4.55, "resistivity_times_mean_free_path_along_best_axis_1e-16_ohm_m2": 16.4, "resistivity_times_mean_free_path_along_worst_axis_1e-16_ohm_m2": 20.1}, "ground_state": {"method": "r²SCAN", "program": "dft", "energy_above_hull_meV_per_atom": 0, "magnetic_order": "none"}, "notes_on_the_results": {"notes": ["The plasma frequency is 4.55 eV along a, 4.51 along b and 4.08 normal to the ab plane, with a root mean square of 4.38. On their own k-mesh, these sums have 0.34 states per eV and atom at the Fermi level.", "The resistivity times λ is 16.4 × 10⁻¹⁶ Ω m² along b, 17.0 at 7° from a and 20.1 at 7° from the normal to the ab plane, with a harmonic mean of 17.7."]}, "run_times": {"this_property": ["r²SCAN single point with band energies, 7 runs (12 atoms, 192 k-points): from 14 s (bands at 86 k-points) to 42 s (bands at 1,828 k-points) on 16 vCPUs (AMD EPYC), summing to 2.4 min.", "BoltzTraP2, band interpolation and Boltzmann transport, 4 runs (12 atoms, 5 bands): from 6 s (86 irreducible k-points) to 24 s (1,828 irreducible k-points) on 4 vCPUs (AMD EPYC), summing to 45 s.", "Together these used 42 vCPU-minutes."]}}